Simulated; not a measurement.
{"formula": "C8H6Br2HgN4", "space_group": "P2_1/c", "property": "electric field gradients and quadrupole couplings", "method": {"name": "r²SCAN+rVV10", "program": "dft", "known_error": "These runs use's own PAW data, which differ from the ground state's."}, "notes": ["The gradients are for atoms at rest. Vzz is the tensor's principal value of largest size. A coupling is the size of eQVzz/h, for the isotope's tabulated quadrupole moment Q (Stone, IAEA, INDC(NDS)-0833, 2021). A site's number counts its element's sites in the structure's order.", "Spin–orbit coupling is left out, which can move the gradients at and beside Hg. In our tests it moved some heavy elements' by next to nothing, and Bi's in Bi₂Se₃ by over half.", "We haven't compared a gradient at Hg with measurement, so the known error doesn't cover it.", "Our tests had no ²H, and no ¹⁴N in a molecule. Where water or a CH₃, NH₃ or NH₄ group turns, a measured coupling is an average, and can be far smaller.", "The remaining notes are on the crystal's structure and ground state.", "The gap in r²SCAN+rVV10 is typically 20 to 30% too narrow, by our tests."], "structure": {"cell": {"a": 10.716, "b": 3.947, "c": 12.744, "beta": 93.95}, "sites": [["Hg", "2a", 0, 0, 0], ["C", "4e", 0.2466, 0.2096, 0.3494], ["C", "4e", 0.3239, 0.0001, 0.9944], ["C", "4e", 0.3682, 0.1531, 0.3212], ["C", "4e", 0.4457, 0.0623, 0.967], ["N", "4e", 0.2255, 0.1133, 0.9354], ["N", "4e", 0.4674, 0.2341, 0.8793], ["H", "4e", 0.166, 0.1108, 0.3031], ["H", "4e", 0.3057, 0.6453, 0.5639], ["H", "4e", 0.3858, 0.0124, 0.2504], ["Br", "4e", 0.0906, 0.5978, 0.1413]], "relaxed_in": "r²SCAN+rVV10", "starting_structure": "a measured one from the Crystallography Open Database"}, "values": {"sites": {"Hg": {"Vzz_1e21_V_per_m2": -34.9, "asymmetry": 0.68, "Vzz_axis": "towards a neighbouring Br", "isotope": "201Hg", "quadrupole_coupling_size_MHz": 327, "highest_NQR_line_MHz": 176}, "C1": {"Vzz_1e21_V_per_m2": 3.66, "asymmetry": 0.62}, "C2": {"Vzz_1e21_V_per_m2": 3.53, "asymmetry": 0.61}, "C3": {"Vzz_1e21_V_per_m2": 3.45, "asymmetry": 0.53}, "C4": {"Vzz_1e21_V_per_m2": 2.77, "asymmetry": 0.42}, "N1": {"Vzz_1e21_V_per_m2": -9.01, "asymmetry": 0.53, "isotope": "14N", "quadrupole_coupling_size_MHz": 4.46, "highest_NQR_line_MHz": 3.93}, "N2": {"Vzz_1e21_V_per_m2": -10.5, "asymmetry": 0.47, "isotope": "14N", "quadrupole_coupling_size_MHz": 5.19, "highest_NQR_line_MHz": 4.49}, "H1": {"Vzz_1e21_V_per_m2": 2.59, "asymmetry": 0.07, "isotope": "2H", "quadrupole_coupling_size_MHz": 0.179, "highest_NQR_line_MHz": 0.137}, "H2": {"Vzz_1e21_V_per_m2": 2.61, "asymmetry": 0.05, "isotope": "2H", "quadrupole_coupling_size_MHz": 0.181, "highest_NQR_line_MHz": 0.138}, "H3": {"Vzz_1e21_V_per_m2": 2.58, "asymmetry": 0.07, "isotope": "2H", "quadrupole_coupling_size_MHz": 0.178, "highest_NQR_line_MHz": 0.137}, "Br": {"Vzz_1e21_V_per_m2": 34.6, "asymmetry": 0.35, "isotope": "79Br", "quadrupole_coupling_size_MHz": 258, "highest_NQR_line_MHz": 132}}}, "ground_state": {"method": "r²SCAN+rVV10", "program": "dft", "energy_above_hull_meV_per_atom": 273, "magnetic_order": "none"}, "notes_on_the_results": {"notes": ["The remaining notes are on the crystal's structure and ground state.", "Its volume ends 5% smaller than in the measured structure from which it began. The calculation leaves out thermal and zero-point expansion."]}, "run_times": {"this_property": ["r²SCAN+rVV10 single point with electric field gradients (42 atoms, 84 k-points): 63 s on 4 vCPUs (Intel Xeon)."]}}